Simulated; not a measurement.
{"formula": "Ga2GeSe", "space_group": "I-42d", "property": "point defect", "of": {"defect": "F on Se's site"}, "method": {"name": "HSE06 supercell at one k-point, with the atoms held where r²SCAN left them after a search in PBEsol, and corrected for its size", "program": "VASP 6.6.1, with our DFT code for the band gap and the permittivities, and pydefect 0.10.1 for the correction", "known_error": "Twenty donors' levels were 0.13 eV from measured ones on average, but the eight deeper than 0.1 eV were 0.3 off and the worst 1.2."}, "notes": ["Charges from +1 to −1 were calculated, in a supercell of 48 atoms whose images lie 10.7 Å apart. There, at one mean-value k-point, away from Γ, VASP relaxed ten defect structures with PBEsol, and then, with r²SCAN, the best at each charge that the defect held. A relaxation stops, often at its first step in the second functional, once it is predicted to gain under 4 meV more in the first or 8 meV in the second, and that gain is counted. One that runs out of steps may have up to 50 meV left. The size correction (after Kumagai and Oba) uses a static permittivity of 15.5 to 16.4 by axis.", "Only the nearest neighbours are listed, so longer bonds may be left out."], "structure": {"cell": {"a": 5.728, "c": 11.579}, "sites": [["Ga", "8d", 0.2283, 0.25, 0.125], ["Ge", "4a", 0, 0, 0], ["Se", "4b", 0, 0, 0.5]], "relaxed_in": "r²SCAN", "starting_structure": "a calculated one from the Alexandria database"}, "values": {"host_band_gap_eV": 1.2, "stable_charges": [1, -1], "further_charges_may_be_stable": true, "transition_levels": [{"charges": "+1/-1", "above_valence_band_eV": 0.67, "below_conduction_band_eV": 0.53}]}, "ground_state": {"method": "r²SCAN", "program": "our DFT code", "energy_above_hull_meV_per_atom": 0, "magnetic_order": "none"}, "notes_on_the_results": {"notes": ["VASP then ran HSE06 on three of the defect's structures and on the perfect cell, with the atoms held. Those are the states that were stable in r²SCAN or might become so, and the hybrid hasn't tested any other charge. The valence-band top is the perfect cell's highest level, moved by r²SCAN's step from its k-point to the true top, and the gap of 1.2 eV is HSE06's by our DFT code.", "As the Fermi level rises through the gap, the defect's charge goes from +1 to −1. (+1/−1) lies 0.67 eV above the valence-band top and 0.53 eV below the conduction-band bottom. It takes more than one electron at once, but there the charge 0 lies 0.07 eV higher, so near that a negative U isn't shown.", "Counting from the valence-band top, the study from r²SCAN's energies, in the same gap, has (+1/−1) at 0.56 eV.", "At a charge of +1, it has 4 Ga at 2.42 to 2.60 Å, where Se had 4 Ga at 2.56 Å. At a charge of −1, it has 2 Ga at 2.04 Å, where Se had 4 Ga at 2.56 Å (of which 2 Ga are now 3.04 to 3.12 Å away), and lies 1.3 Å off the site, and 2 Ga atoms have moved 0.7 to 0.8 Å towards the defect's site.", "The remaining notes are on the crystal's structure and ground state.", "At its size, the gap in r²SCAN is typically 20 to 40% too narrow, by our tests, and can be under half the real one."]}, "run_times": {"this_property": ["Our DFT code, r²SCAN single point (8 atoms, 75 k-points): 15 s on 4 vCPUs (Intel Xeon).", "Our DFT code, HSE06 single point with band energies (8 atoms, 75 k-points, bands at 1 k-point): 26 s on 16 vCPUs (AMD EPYC).", "Our DFT code, r²SCAN single point with band energies (8 atoms, 5×5×5 k-mesh, bands at 4 k-points): 10 s on 4 vCPUs (AMD EPYC).", "Our DFT code, r²SCAN DFPT Γ-point phonons, permittivity and Born charges with their ground state (8 atoms, 147 k-points, further k-points of its own for the field's response): 79 s on 16 vCPUs (AMD EPYC).", "pydefect, finite-size charge corrections, 11 runs: 2 to 3 s each on 4 vCPUs, summing to 27 s.", "Its runs, timed or not, include those on the perfect crystal, and the semilocal search for the defect's structures."]}}